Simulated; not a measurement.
{"formula": "Y7PtBr12", "space_group": "R-3", "property": "relaxed structure and formation energy", "method": {"name": "r²SCAN+rVV10", "program": "dft"}, "notes": ["A learned potential took the relaxation's first steps, and DFT finished it. No distortion of lower symmetry was looked for, except any that an order of spins or orbitals brings, so the crystal may be unstable against one.", "The values with spin–orbit coupling rest on a further run, with no atom moved and the spins started along c. All the others leave it out.", "The hull is built from a list of measured and predicted phases of these elements, in the same method. Most of those were relaxed by a learned potential and then loosely by DFT, which in a few left the potential's cell as it was.", "In our tests the cohesive energies of 22 transition metals missed by 0.4 eV per atom on average, and a compound carries its elements' errors in proportion.", "A label such as Y1 counts that element's sites, in the structure's order.", "The formation energy is relative to hcp Y (ferromagnetic in r²SCAN+rVV10, unlike the real metal; the moments lower that metal by about 40 meV per Y atom), fcc Pt and solid Br₂.", "Our list of phases has no other structure of this formula, so none was compared.", "r²SCAN+rVV10 can choose the wrong magnetic order, or give one to a crystal that really has none."], "caution": "Some of these results are doubtful; see the notes after them.", "structure": {"cell": {"a": 14.623, "c": 9.899}, "sites": [["Y", "3a", 0, 0, 0], ["Y", "18f", 0.0453, 0.167, 0.3427], ["Pt", "3b", 0, 0, 0.5], ["Br", "18f", 0.021, 0.5872, 0.1609], ["Br", "18f", 0.0507, 0.1843, 0.8443]], "relaxed_in": "r²SCAN+rVV10", "before_relaxation": {"source": "a guess, made by putting other elements into a known structure and scaling its cell", "space_group": "R-3", "cell": {"a": 14.937, "c": 10.032}, "sites": [["Y", "3a", 0, 0, 0], ["Y", "18f", 0.0392, 0.1656, 0.342], ["Pt", "3b", 0, 0, 0.5], ["Br", "18f", 0.0269, 0.5835, 0.1578], ["Br", "18f", 0.0438, 0.178, 0.8433]]}}, "values": {"formation_energy_eV_per_atom": -1.89, "energy_above_hull_meV_per_atom": 14, "cohesive_energy_eV_per_atom": 4.61, "band_gap_eV": 0.19, "gap_is_direct": false, "least_direct_gap_eV": 0.42, "density_g_per_cm3": 4.83, "volume_Å3_per_atom": 30.55, "magnetic_order": "ferromagnetic", "kind_of_order_is_decided_in_this_method": false, "net_moment_μB_per_formula_unit": 1.0, "formation_energy_with_spin_orbit_eV_per_atom": -1.888, "band_gap_with_spin_orbit_eV": 0.18, "dimensions_of_bonding": 3, "is_polar": false, "nearest_neighbours_Å": {"Y–Pt": 2.68, "Y–Br": 2.86}, "neighbours": {"Y1": "6 Br at 2.86 Å [YBr₆ octahedron, angles 86 to 94°]", "Y2": "1 Pt at 2.68 Å and 5 Br at 2.91 to 2.97 Å", "Pt": "6 Y at 2.68 Å [octahedron]", "Br1": "3 Y (1 at 2.91, 1 at 2.94 and 1 at 2.96 Å)", "Br2": "3 Y (1 at 2.86, 1 at 2.95 and 1 at 2.97 Å)"}, "shortest_distances_of_other_pairs_Å": {"Y–Y": 3.79}, "lowest_mixture_of_other_formulas": [{"formula": "Y6PtBr10", "space_group": "P-1", "share_of_atoms": 0.85, "formation_energy_eV_per_atom": -1.897, "structure_is_by_analogy": true}, {"formula": "YBr2", "space_group": "P6_3/mmc", "share_of_atoms": 0.15, "formation_energy_eV_per_atom": -1.941, "structure_is_by_analogy": true}], "energy_above_that_mixture_meV_per_atom": 14}, "notes_on_the_results": {"notes": ["Another state ties with parallel spins, which are shown by convention.", "Through its 6 Br, Y1 shares edges with 6 Y. Through its 5 Br, Y2 shares edges with 2 Y, and corners with 6 Y (Y–Br–Y 80 to 177°). That count leaves out Pt.", "The magnetic order is undecided, since the lowest states are too close to rank with confidence.", "The band gap runs from the top of the valence bands at the zone-boundary point k = (0, 1, 0.5) in the majority spin to the bottom of the conduction bands at the zone-boundary point k = (0.5, 0.5, 0) in the other. The least direct gap within one spin lies at a point near k = (0.41, 0.51, 0.25). Here k is in the reciprocal axes of the conventional cell.", "Spin–orbit coupling changes the gap by at most a third, and on average narrows the direct gaps by under a third of the least one, so the bands are taken not to be inverted by it.", "In r²SCAN+rVV10, a gap as narrow as this crystal's is often half the real one, or less."], "on_the_method": {"known_error": "On compounds with a large volume per atom in our tests, it missed measured formation enthalpies by 0.06 eV per atom and volumes by 1.7% on average. Its competing phases and elements may have used any of our builds. Put on one zero, their energies agreed within 0.13 meV per atom in nine of ten, but about one magnetic run in fifty ended in another state."}}, "run_times": {"relaxation_and_ground_state": ["The learned potential PET-MAD, first guess at the structure, which DFT may not use (20 atoms): 19 s on 4 vCPUs (AMD EPYC).", "r²SCAN+rVV10 single point, 8 runs (spin-polarised): from 8 s (20 atoms, 4×4×4 k-mesh) to 70 s (40 atoms, 16 k-points, light settings) on 16 vCPUs, summing to 3.6 min.", "r²SCAN+rVV10 single point (20 atoms, 3×3×3 k-mesh, light settings): 11 s on 4 vCPUs (Intel Xeon).", "r²SCAN+rVV10 relaxation (20 atoms, 28 k-points, spin-polarised, 6 steps): 23 s on 16 vCPUs (Intel Xeon).", "r²SCAN+rVV10 single point with band energies, 4 runs (20 atoms, spin-polarised): from 22 s (3×3×3 k-mesh, bands at 17 k-points) to 55 s (4×4×4 k-mesh, bands at 31 k-points) on 16 vCPUs (Intel Xeon), summing to 2.5 min.", "r²SCAN+rVV10+SOC single point with band energies, 2 runs (20 atoms, 3×3×3 k-mesh): 40 s (with a search for the band edges over many further k-points) and 64 s (bands at 17 k-points) on 16 vCPUs (Intel Xeon).", "Together these used 2.2 vCPU-hours."]}}